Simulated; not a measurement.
{"material": "amorphous Al₀.₈Ba₀.₂O₁.₄ on 4H-SiC", "family": "amorphous insulators on GaN and silicon carbide", "design": {"channel": "4H-SiC", "host": "Al", "guest": "Ba", "share": 0.2, "nitrogen": 0}, "what": "one periodic stack of amorphous Al₀.₈Ba₀.₂O₁.₄ and 4H-SiC(0001), with two interfaces", "formula": "Al36Ba9C120H24O75Si120", "method": "Quenched from the melt with the learned potential PET-MAD, and partly relaxed in r²SCAN with the channel's inner planes held. The barriers use this stack's line-up, HSE06 edges for the channel, and dielectric-dependent PBE0 edges for the vibrating glass. The channel is two mirrored halves, whose backs are capped with hydrogen and face each other across a gap.", "check_against_measurements": {"summary": "Barriers for holes were compared with 18 photoemission values from three groups, mostly of simple oxides on GaN. A change of insulator within one group's values was 0.63 eV off, against 1.03 eV for predicting no change, but among the metal oxides alone it was hardly better than predicting no change. Barriers for electrons failed the same check (1.6 eV off, no better than no change), and oxynitrides, the interface's own dipole and the other properties are unchecked.", "properties": {"barrier for holes": {"bar": "missed, with an error in a change of 0.63 eV, where 0.5 was allowed and predicting no change gives 1.03", "least_change_taken_as_resolved": "0.65 eV"}}, "failed": {"barrier for electrons": "an error in a change of 1.63 eV, against a bar of 0.50 and 1.60 for predicting no change"}}, "known_limit": "Against 12 measured cases on GaN and SiC, ten of this method's conduction edges were within about 0.8 eV, as often high as low. MgO's was about 3 eV too low, and that of an oxide of Al and Ti 1.5 eV too high. So a change in the barrier for electrons between insulators was no better than predicting none.", "caveats": ["By our own rule, a cell is partly crystallised if its cations' strongest Bragg peak is over half a perfect crystal's. Glassy ones have 0.15 to 0.4 of it, and some lie between.", "The hybrid's gaps of these glasses can miss those of real films by about 2 eV either way. Silica's is 9.9 eV against a measured 8.9 (Afanas'ev and Stesmans, 2000), and MgO's barriers on GaN are 2.3 eV for holes and 0.1 for electrons, against a measured 1.2 and 2.8 (Supardan and colleagues, 2019)."], "against_photoemission": "This very pair wasn't compared. In the check's Al₂O₃ on 4H-SiC, the insulator's conduction edge over the channel's valence edge is 0.82 eV below one group's measured value, and the barrier for holes is 0.71 eV above one group's measured value. This design may miss by another amount.", "quench_ps": 13.8, "partly_crystallised": false, "strongest_bragg_peak_of_the_cations": 0.196, "barriers_ev": {"electrons": 1.013, "holes": 2.775}, "r2scan_gap_at_one_k_point_ev": 2.603, "largest_force_left_ev_angstrom": 0.209, "structure_from_learned_potential": {"lattice_angstrom": [[9.228, 5.328, 0.0], [-9.228, 5.328, 0.0], [0.0, 0.0, 47.261]], "sites_fractional": [["Si", 0.0012, 0.5027, 0.5784], ["Si", 0.1593, 0.8322, 0.5802], ["Si", 0.9956, 0.0021, 0.5789], ["Si", 0.169, 0.3373, 0.5779], ["Si", 0.3315, 0.6683, 0.5779], ["Si", 0.3291, 0.1684, 0.5816], ["Si", 0.5021, 0.5109, 0.5819], ["Si", 0.6624, 0.8365, 0.5792], ["Si", 0.4943, 0.0023, 0.581], ["Si", 0.6695, 0.3363, 0.5826], ["Si", 0.8286, 0.6695, 0.5809], ["Si", 0.8318, 0.171, 0.5797], ["C", 0.1653, 0.6687, 0.566], ["C", 0.3282, 0.0016, 0.5675], ["C", 0.1654, 0.1686, 0.566], ["C", 0.3346, 0.5029, 0.5657], ["C", 0.4965, 0.8369, 0.5663], ["C", 0.5012, 0.3379, 0.57], ["C", 0.6658, 0.671, 0.5663], ["C", 0.8296, 0.0032, 0.5666], ["C", 0.6639, 0.1693, 0.5675], ["C", 0.8325, 0.5023, 0.5677], ["C", 0.9949, 0.8343, 0.5667], ["C", 0.9999, 0.3352, 0.5659], ["Si", 0.1664, 0.6671, 0.5262], ["Si", 0.3323, 0.0004, 0.5272], ["Si", 0.1668, 0.1668, 0.5264], ["Si", 0.3342, 0.5004, 0.5262], ["Si", 0.4994, 0.8342, 0.5265], ["Si", 0.5006, 0.3343, 0.528], ["Si", 0.6665, 0.6672, 0.5267], ["Si", 0.8325, 0.0004, 0.5266], ["Si", 0.6658, 0.1673, 0.5271], ["Si", 0.8326, 0.5001, 0.527], ["Si", 0.9989, 0.8333, 0.5268], ["Si", 0.9998, 0.3333, 0.5262], ["C", 0.1667, 0.5, 0.5134], ["C", 0.3333, 0.8333, 0.5134], ["C", 0.1667, 1.0, 0.5134], ["C", 0.3333, 0.3333, 0.5134], ["C", 0.5, 0.6667, 0.5134], ["C", 0.5, 0.1667, 0.5134], ["C", 0.6667, 0.5, 0.5134], ["C", 0.8333, 0.8333, 0.5134], ["C", 0.6667, 1.0, 0.5134], ["C", 0.8333, 0.3333, 0.5134], ["C", 0.0, 0.6667, 0.5134], ["C", 0.0, 0.1667, 0.5134], ["Si", 0.1667, 0.5, 0.4733], ["Si", 0.3333, 0.8333, 0.4733], ["Si", 0.1667, 1.0, 0.4733], ["Si", 0.3333, 0.3333, 0.4733], ["Si", 0.5, 0.6667, 0.4733], ["Si", 0.5, 0.1667, 0.4733], ["Si", 0.6667, 0.5, 0.4733], ["Si", 0.8333, 0.8333, 0.4733], ["Si", 0.6667, 1.0, 0.4733], ["Si", 0.8333, 0.3333, 0.4733], ["Si", 0.0, 0.6667, 0.4733], ["Si", 0.0, 0.1667, 0.4733], ["C", 0.1667, 0.6667, 0.46], ["C", 0.3333, 0.0, 0.46], ["C", 0.1667, 0.1667, 0.46], ["C", 0.3333, 0.5, 0.46], ["C", 0.5, 0.8333, 0.46], ["C", 0.5, 0.3333, 0.46], ["C", 0.6667, 0.6667, 0.46], ["C", 0.8333, 0.0, 0.46], ["C", 0.6667, 0.1667, 0.46], ["C", 0.8333, 0.5, 0.46], ["C", 0.0, 0.8333, 0.46], ["C", 0.0, 0.3333, 0.46], ["Si", 0.1667, 0.6667, 0.42], ["Si", 0.3333, 0.0, 0.42], ["Si", 0.1667, 0.1667, 0.42], ["Si", 0.3333, 0.5, 0.42], ["Si", 0.5, 0.8333, 0.42], ["Si", 0.5, 0.3333, 0.42], ["Si", 0.6667, 0.6667, 0.42], ["Si", 0.8333, 0.0, 0.42], ["Si", 0.6667, 0.1667, 0.42], ["Si", 0.8333, 0.5, 0.42], ["Si", 0.0, 0.8333, 0.42], ["Si", 0.0, 0.3333, 0.42], ["C", 1.0, 0.5, 0.4068], ["C", 0.1667, 0.8333, 0.4068], ["C", 0.0, 0.0, 0.4068], ["C", 0.1667, 0.3333, 0.4068], ["C", 0.3333, 0.6667, 0.4068], ["C", 0.3333, 0.1667, 0.4068], ["C", 0.5, 0.5, 0.4068], ["C", 0.6667, 0.8333, 0.4068], ["C", 0.5, 1.0, 0.4068], ["C", 0.6667, 0.3333, 0.4068], ["C", 0.8333, 0.6667, 0.4068], ["C", 0.8333, 0.1667, 0.4068], ["Si", 1.0, 0.5, 0.3667], ["Si", 0.1667, 0.8333, 0.3667], ["Si", 0.0, 0.0, 0.3667], ["Si", 0.1667, 0.3333, 0.3667], ["Si", 0.3333, 0.6667, 0.3667], ["Si", 0.3333, 0.1667, 0.3667], ["Si", 0.5, 0.5, 0.3667], ["Si", 0.6667, 0.8333, 0.3667], ["Si", 0.5, 1.0, 0.3667], ["Si", 0.6667, 0.3333, 0.3667], ["Si", 0.8333, 0.6667, 0.3667], ["Si", 0.8333, 0.1667, 0.3667], ["C", 0.1667, 0.6667, 0.3534], ["C", 0.3333, 0.0, 0.3534], ["C", 0.1667, 0.1667, 0.3534], ["C", 0.3333, 0.5, 0.3534], ["C", 0.5, 0.8333, 0.3534], ["C", 0.5, 0.3333, 0.3534], ["C", 0.6667, 0.6667, 0.3534], ["C", 0.8333, 0.0, 0.3534], ["C", 0.6667, 0.1667, 0.3534], ["C", 0.8333, 0.5, 0.3534], ["C", 0.0, 0.8333, 0.3534], ["C", 0.0, 0.3333, 0.3534], ["H", 0.1667, 0.6667, 0.3308], ["H", 0.3333, 0.0, 0.3308], ["H", 0.1667, 0.1667, 0.3308], ["H", 0.3333, 0.5, 0.3308], ["H", 0.5, 0.8333, 0.3308], ["H", 0.5, 0.3333, 0.3308], ["H", 0.6667, 0.6667, 0.3308], ["H", 0.8333, 0.0, 0.3308], ["H", 0.6667, 0.1667, 0.3308], ["H", 0.8333, 0.5, 0.3308], ["H", 0.0, 0.8333, 0.3308], ["H", 0.0, 0.3333, 0.3308], ["Si", 0.0015, 0.5026, 0.0017], ["Si", 0.1675, 0.8325, 0.0014], ["Si", 0.0107, 0.0039, 0.9999], ["Si", 0.164, 0.3357, 0.9974], ["Si", 0.3397, 0.6753, 0.9983], ["Si", 0.3353, 0.1675, 0.9996], ["Si", 0.4991, 0.4925, 0.9961], ["Si", 0.6705, 0.8375, 0.0011], ["Si", 0.5084, 0.0078, 0.001], ["Si", 0.666, 0.3377, 0.0015], ["Si", 0.8355, 0.6749, 0.9992], ["Si", 0.8375, 0.1737, 0.0008], ["C", 0.1717, 0.6681, 0.0135], ["C", 0.336, 0.0004, 0.013], ["C", 0.1709, 0.1733, 0.0128], ["C", 0.3361, 0.5035, 0.0099], ["C", 0.5041, 0.8377, 0.0135], ["C", 0.4997, 0.3347, 0.0139], ["C", 0.6648, 0.6657, 0.0117], ["C", 0.8388, 0.0042, 0.0123], ["C", 0.6709, 0.1726, 0.0144], ["C", 0.8347, 0.5065, 0.0128], ["C", 0.0017, 0.8343, 0.0143], ["C", 0.0024, 0.3367, 0.0141], ["Si", 0.1681, 0.6667, 0.0534], ["Si", 0.3338, 0.0003, 0.0532], ["Si", 0.1675, 0.1684, 0.0528], ["Si", 0.3339, 0.5003, 0.0518], ["Si", 0.5002, 0.8336, 0.0535], ["Si", 0.4994, 0.3339, 0.0533], ["Si", 0.6658, 0.6656, 0.0526], ["Si", 0.8346, 0.0009, 0.053], ["Si", 0.6672, 0.1677, 0.0538], ["Si", 0.8335, 0.5016, 0.0532], ["Si", 0.9999, 0.8332, 0.0536], ["Si", 0.0008, 0.3337, 0.0535], ["C", 0.1667, 0.5, 0.0665], ["C", 0.3333, 0.8333, 0.0665], ["C", 0.1667, 1.0, 0.0665], ["C", 0.3333, 0.3333, 0.0665], ["C", 0.5, 0.6667, 0.0665], ["C", 0.5, 0.1667, 0.0665], ["C", 0.6667, 0.5, 0.0665], ["C", 0.8333, 0.8333, 0.0665], ["C", 0.6667, 1.0, 0.0665], ["C", 0.8333, 0.3333, 0.0665], ["C", 0.0, 0.6667, 0.0665], ["C", 0.0, 0.1667, 0.0665], ["Si", 0.1667, 0.5, 0.1066], ["Si", 0.3333, 0.8333, 0.1066], ["Si", 0.1667, 1.0, 0.1066], ["Si", 0.3333, 0.3333, 0.1066], ["Si", 0.5, 0.6667, 0.1066], ["Si", 0.5, 0.1667, 0.1066], ["Si", 0.6667, 0.5, 0.1066], ["Si", 0.8333, 0.8333, 0.1066], ["Si", 0.6667, 1.0, 0.1066], ["Si", 0.8333, 0.3333, 0.1066], ["Si", 0.0, 0.6667, 0.1066], ["Si", 0.0, 0.1667, 0.1066], ["C", 0.1667, 0.6667, 0.1199], ["C", 0.3333, 0.0, 0.1199], ["C", 0.1667, 0.1667, 0.1199], ["C", 0.3333, 0.5, 0.1199], ["C", 0.5, 0.8333, 0.1199], ["C", 0.5, 0.3333, 0.1199], ["C", 0.6667, 0.6667, 0.1199], ["C", 0.8333, 0.0, 0.1199], ["C", 0.6667, 0.1667, 0.1199], ["C", 0.8333, 0.5, 0.1199], ["C", 0.0, 0.8333, 0.1199], ["C", 0.0, 0.3333, 0.1199], ["Si", 0.1667, 0.6667, 0.1598], ["Si", 0.3333, 0.0, 0.1598], ["Si", 0.1667, 0.1667, 0.1598], ["Si", 0.3333, 0.5, 0.1598], ["Si", 0.5, 0.8333, 0.1598], ["Si", 0.5, 0.3333, 0.1598], ["Si", 0.6667, 0.6667, 0.1598], ["Si", 0.8333, 0.0, 0.1598], ["Si", 0.6667, 0.1667, 0.1598], ["Si", 0.8333, 0.5, 0.1598], ["Si", 0.0, 0.8333, 0.1598], ["Si", 0.0, 0.3333, 0.1598], ["C", 1.0, 0.5, 0.173], ["C", 0.1667, 0.8333, 0.173], ["C", 0.0, 0.0, 0.173], ["C", 0.1667, 0.3333, 0.173], ["C", 0.3333, 0.6667, 0.173], ["C", 0.3333, 0.1667, 0.173], ["C", 0.5, 0.5, 0.173], ["C", 0.6667, 0.8333, 0.173], ["C", 0.5, 1.0, 0.173], ["C", 0.6667, 0.3333, 0.173], ["C", 0.8333, 0.6667, 0.173], ["C", 0.8333, 0.1667, 0.173], ["Si", 1.0, 0.5, 0.2131], ["Si", 0.1667, 0.8333, 0.2131], ["Si", 0.0, 0.0, 0.2131], ["Si", 0.1667, 0.3333, 0.2131], ["Si", 0.3333, 0.6667, 0.2131], ["Si", 0.3333, 0.1667, 0.2131], ["Si", 0.5, 0.5, 0.2131], ["Si", 0.6667, 0.8333, 0.2131], ["Si", 0.5, 1.0, 0.2131], ["Si", 0.6667, 0.3333, 0.2131], ["Si", 0.8333, 0.6667, 0.2131], ["Si", 0.8333, 0.1667, 0.2131], ["C", 0.1667, 0.6667, 0.2264], ["C", 0.3333, 0.0, 0.2264], ["C", 0.1667, 0.1667, 0.2264], ["C", 0.3333, 0.5, 0.2264], ["C", 0.5, 0.8333, 0.2264], ["C", 0.5, 0.3333, 0.2264], ["C", 0.6667, 0.6667, 0.2264], ["C", 0.8333, 0.0, 0.2264], ["C", 0.6667, 0.1667, 0.2264], ["C", 0.8333, 0.5, 0.2264], ["C", 0.0, 0.8333, 0.2264], ["C", 0.0, 0.3333, 0.2264], ["H", 0.1667, 0.6667, 0.2491], ["H", 0.3333, 0.0, 0.2491], ["H", 0.1667, 0.1667, 0.2491], ["H", 0.3333, 0.5, 0.2491], ["H", 0.5, 0.8333, 0.2491], ["H", 0.5, 0.3333, 0.2491], ["H", 0.6667, 0.6667, 0.2491], ["H", 0.8333, 0.0, 0.2491], ["H", 0.6667, 0.1667, 0.2491], ["H", 0.8333, 0.5, 0.2491], ["H", 0.0, 0.8333, 0.2491], ["H", 0.0, 0.3333, 0.2491], ["O", 0.817, 0.6635, 0.6152], ["Ba", 0.2571, 0.08, 0.702], ["O", 0.5603, 0.9347, 0.9133], ["O", 0.4148, 0.9605, 0.7328], ["O", 0.8391, 0.1972, 0.9662], ["O", 0.2727, 0.329, 0.7984], ["Al", 0.1514, 0.1672, 0.6284], ["O", 0.3854, 0.2815, 0.9098], ["O", 0.6942, 0.168, 0.8742], ["O", 0.033, 0.9932, 0.9668], ["Al", 0.4256, 0.6412, 0.8387], ["O", 0.6549, 0.33, 0.967], ["Al", 0.3565, 0.3781, 0.8308], ["O", 0.102, 0.48, 0.8067], ["O", 0.4891, 0.7593, 0.8662], ["Al", 0.8404, 0.3422, 0.7049], ["Al", 0.4215, 0.9782, 0.6495], ["O", 0.4873, 0.0076, 0.615], ["Al", 0.9624, 0.0286, 0.8948], ["Al", 0.7561, 0.2287, 0.7699], ["Al", 0.8723, 0.269, 0.8891], ["O", 0.3715, 0.5683, 0.6602], ["O", 0.7994, 0.9406, 0.8741], ["O", 0.3287, 0.6538, 0.6129], ["O", 0.167, 0.3726, 0.7547], ["O", 0.012, 0.4933, 0.6137], ["O", 0.1784, 0.3417, 0.6134], ["O", 0.53, 0.5822, 0.7118], ["O", 0.9582, 0.4084, 0.8633], ["Al", 0.8566, 0.9096, 0.7414], ["O", 0.7867, 0.3282, 0.668], ["O", 0.0035, 0.5041, 0.967], ["O", 0.6973, 0.3426, 0.6184], ["O", 0.3452, 0.1633, 0.9659], ["Ba", 0.37, 0.9976, 0.7946], ["O", 0.2663, 0.4657, 0.8505], ["Al", 0.5393, 0.0759, 0.8957], ["Al", 0.0774, 0.3915, 0.841], ["Al", 0.1015, 0.3185, 0.7909], ["O", 0.4942, 0.146, 0.6668], ["O", 0.1483, 0.8093, 0.9669], ["O", 0.2827, 0.341, 0.6932], ["Al", 0.6997, 0.2162, 0.9471], ["O", 0.1048, 0.7979, 0.721], ["Al", 0.6681, 0.7483, 0.7027], ["O", 0.676, 0.7378, 0.6647], ["O", 0.8356, 0.7719, 0.7157], ["O", 0.3565, 0.7117, 0.9628], ["Al", 0.474, 0.2836, 0.9423], ["Al", 0.1775, 0.5054, 0.633], ["O", 0.5996, 0.4605, 0.664], ["Al", 0.6286, 0.842, 0.8898], ["Ba", 0.7914, 0.9756, 0.8178], ["Al", 0.1086, 0.2925, 0.6808], ["O", 0.1231, 0.0429, 0.8811], ["O", 0.0081, 0.0705, 0.7318], ["Al", 0.0216, 0.8509, 0.9453], ["Al", 0.0067, 0.3576, 0.9428], ["O", 0.6477, 0.8369, 0.6137], ["O", 0.9784, 0.2876, 0.7063], ["Al", 0.3275, 0.6986, 0.6768], ["Al", 0.6185, 0.3094, 0.6535], ["O", 0.3784, 0.0309, 0.8787], ["Al", 0.0172, 0.2342, 0.7393], ["Al", 0.8831, 0.3446, 0.6352], ["Al", 0.1043, 0.7556, 0.6484], ["Ba", 0.1369, 0.7917, 0.8712], ["Al", 0.2566, 0.7838, 0.7318], ["O", 0.166, 0.6338, 0.6573], ["O", 0.5569, 0.1882, 0.9241], ["O", 0.7402, 0.354, 0.7901], ["Ba", 0.9163, 0.6414, 0.7734], ["O", 0.8442, 0.3212, 0.923], ["O", 0.8391, 0.7043, 0.9637], ["O", 0.4773, 0.8456, 0.6596], ["O", 0.9279, 0.6916, 0.6663], ["Ba", 0.4123, 0.5681, 0.7613], ["O", 0.8759, 0.511, 0.7173], ["Al", 0.746, 0.7699, 0.9408], ["O", 0.0115, 0.2239, 0.8241], ["O", 0.1382, 0.7704, 0.8162], ["Ba", 0.6861, 0.3692, 0.8432], ["O", 0.3859, 0.7239, 0.8107], ["O", 0.2174, 0.7196, 0.7662], ["O", 0.5436, 0.0179, 0.9664], ["O", 0.9154, 0.2159, 0.7708], ["O", 0.8369, 0.1887, 0.6144], ["O", 0.983, 0.2015, 0.9027], ["O", 0.0869, 0.1363, 0.6633], ["O", 0.5107, 0.5462, 0.6157], ["Ba", 0.3416, 0.491, 0.9145], ["O", 0.6062, 0.7166, 0.9168], ["Al", 0.5216, 0.8613, 0.9483], ["Al", 0.4483, 0.4806, 0.6815], ["O", 0.3082, 0.1702, 0.6161], ["O", 0.8312, 0.8378, 0.7746], ["O", 0.1302, 0.5228, 0.9226], ["O", 0.0417, 0.3598, 0.6544], ["O", 0.1401, 0.3375, 0.9633], ["Al", 0.7491, 0.6335, 0.6491], ["Al", 0.2065, 0.6671, 0.8014], ["Al", 0.3137, 0.1578, 0.881], ["O", 0.4987, 0.4649, 0.9617], ["O", 0.5178, 0.5506, 0.8273], ["O", 0.6642, 0.8395, 0.9654], ["O", 0.9047, 0.8868, 0.9217], ["O", 0.6213, 0.0422, 0.7744], ["O", 0.0533, 0.7423, 0.9209], ["Al", 0.9392, 0.6865, 0.7043], ["O", 0.3908, 0.2571, 0.849], ["O", 0.7191, 0.2057, 0.7304], ["Ba", 0.8027, 0.0123, 0.653], ["O", 0.2474, 0.9047, 0.6648], ["Al", 0.1137, 0.651, 0.9429], ["Al", 0.5975, 0.0102, 0.7368], ["Al", 0.4996, 0.6961, 0.6331], ["O", 0.1376, 0.8102, 0.6137], ["O", 0.3111, 0.6826, 0.7125], ["O", 0.9976, 0.0191, 0.6133], ["O", 0.6848, 0.9026, 0.7239]]}, "structure_after_r2scan": {"lattice_angstrom": [[9.228, 5.328, 0.0], [-9.228, 5.328, 0.0], [0.0, 0.0, 47.261]], "sites_fractional": [["Si", 0.0009, 0.4983, 0.5787], ["Si", 0.1592, 0.828, 0.5804], ["Si", 0.9954, 0.9982, 0.5786], ["Si", 0.1688, 0.333, 0.5778], ["Si", 0.331, 0.664, 0.5779], ["Si", 0.3296, 0.1646, 0.5813], ["Si", 0.502, 0.5064, 0.5815], ["Si", 0.6622, 0.8323, 0.5793], ["Si", 0.494, 0.9979, 0.5811], ["Si", 0.6695, 0.3323, 0.5824], ["Si", 0.8291, 0.6659, 0.5809], ["Si", 0.8315, 0.1664, 0.5796], ["C", 0.1649, 0.665, 0.5661], ["C", 0.3283, 0.9978, 0.5676], ["C", 0.1654, 0.1652, 0.5659], ["C", 0.3342, 0.4992, 0.5656], ["C", 0.4963, 0.8332, 0.5664], ["C", 0.5013, 0.3344, 0.5698], ["C", 0.6663, 0.6677, 0.5662], ["C", 0.8292, 0.9993, 0.5666], ["C", 0.6636, 0.1654, 0.5675], ["C", 0.8328, 0.4991, 0.5679], ["C", 0.9955, 0.8311, 0.5667], ["C", 0.9997, 0.3316, 0.566], ["Si", 0.1664, 0.6665, 0.5263], ["Si", 0.3322, 0.9995, 0.5272], ["Si", 0.1667, 0.1662, 0.5263], ["Si", 0.334, 0.4998, 0.5262], ["Si", 0.4992, 0.8335, 0.5266], ["Si", 0.5006, 0.3336, 0.5279], ["Si", 0.6667, 0.6668, 0.5267], ["Si", 0.8322, 0.9997, 0.5266], ["Si", 0.6657, 0.1665, 0.5272], ["Si", 0.8328, 0.4996, 0.5271], ["Si", 0.9989, 0.8327, 0.5268], ["Si", 0.9999, 0.3328, 0.5262], ["C", 0.1667, 0.5, 0.5134], ["C", 0.3333, 0.8333, 0.5134], ["C", 0.1667, 1.0, 0.5134], ["C", 0.3333, 0.3333, 0.5134], ["C", 0.5, 0.6667, 0.5134], ["C", 0.5, 0.1667, 0.5134], ["C", 0.6667, 0.5, 0.5134], ["C", 0.8333, 0.8333, 0.5134], ["C", 0.6667, 1.0, 0.5134], ["C", 0.8333, 0.3333, 0.5134], ["C", 0.0, 0.6667, 0.5134], ["C", 0.0, 0.1667, 0.5134], ["Si", 0.1667, 0.5, 0.4733], ["Si", 0.3333, 0.8333, 0.4733], ["Si", 0.1667, 1.0, 0.4733], ["Si", 0.3333, 0.3333, 0.4733], ["Si", 0.5, 0.6667, 0.4733], ["Si", 0.5, 0.1667, 0.4733], ["Si", 0.6667, 0.5, 0.4733], ["Si", 0.8333, 0.8333, 0.4733], ["Si", 0.6667, 1.0, 0.4733], ["Si", 0.8333, 0.3333, 0.4733], ["Si", 0.0, 0.6667, 0.4733], ["Si", 0.0, 0.1667, 0.4733], ["C", 0.1667, 0.6667, 0.46], ["C", 0.3333, 0.0, 0.46], ["C", 0.1667, 0.1667, 0.46], ["C", 0.3333, 0.5, 0.46], ["C", 0.5, 0.8333, 0.46], ["C", 0.5, 0.3333, 0.46], ["C", 0.6667, 0.6667, 0.46], ["C", 0.8333, 0.0, 0.46], ["C", 0.6667, 0.1667, 0.46], ["C", 0.8333, 0.5, 0.46], ["C", 0.0, 0.8333, 0.46], ["C", 0.0, 0.3333, 0.46], ["Si", 0.1667, 0.6667, 0.42], ["Si", 0.3333, 0.0, 0.42], ["Si", 0.1667, 0.1667, 0.42], ["Si", 0.3333, 0.5, 0.42], ["Si", 0.5, 0.8333, 0.42], ["Si", 0.5, 0.3333, 0.42], ["Si", 0.6667, 0.6667, 0.42], ["Si", 0.8333, 0.0, 0.42], ["Si", 0.6667, 0.1667, 0.42], ["Si", 0.8333, 0.5, 0.42], ["Si", 0.0, 0.8333, 0.42], ["Si", 0.0, 0.3333, 0.42], ["C", 1.0, 0.5, 0.4068], ["C", 0.1667, 0.8333, 0.4068], ["C", 0.0, 0.0, 0.4068], ["C", 0.1667, 0.3333, 0.4068], ["C", 0.3333, 0.6667, 0.4068], ["C", 0.3333, 0.1667, 0.4068], ["C", 0.5, 0.5, 0.4068], ["C", 0.6667, 0.8333, 0.4068], ["C", 0.5, 1.0, 0.4068], ["C", 0.6667, 0.3333, 0.4068], ["C", 0.8333, 0.6667, 0.4068], ["C", 0.8333, 0.1667, 0.4068], ["Si", 1.0, 0.5, 0.3667], ["Si", 0.1667, 0.8333, 0.3667], ["Si", 0.0, 0.0, 0.3667], ["Si", 0.1667, 0.3333, 0.3667], ["Si", 0.3333, 0.6667, 0.3667], ["Si", 0.3333, 0.1667, 0.3667], ["Si", 0.5, 0.5, 0.3667], ["Si", 0.6667, 0.8333, 0.3667], ["Si", 0.5, 1.0, 0.3667], ["Si", 0.6667, 0.3333, 0.3667], ["Si", 0.8333, 0.6667, 0.3667], ["Si", 0.8333, 0.1667, 0.3667], ["C", 0.1667, 0.6667, 0.3534], ["C", 0.3333, 0.0, 0.3534], ["C", 0.1667, 0.1667, 0.3534], ["C", 0.3333, 0.5, 0.3534], ["C", 0.5, 0.8333, 0.3534], ["C", 0.5, 0.3333, 0.3534], ["C", 0.6667, 0.6667, 0.3534], ["C", 0.8333, 0.0, 0.3534], ["C", 0.6667, 0.1667, 0.3534], ["C", 0.8333, 0.5, 0.3534], ["C", 0.0, 0.8333, 0.3534], ["C", 0.0, 0.3333, 0.3534], ["H", 0.1667, 0.6667, 0.3308], ["H", 0.3333, 0.0, 0.3308], ["H", 0.1667, 0.1667, 0.3308], ["H", 0.3333, 0.5, 0.3308], ["H", 0.5, 0.8333, 0.3308], ["H", 0.5, 0.3333, 0.3308], ["H", 0.6667, 0.6667, 0.3308], ["H", 0.8333, 0.0, 0.3308], ["H", 0.6667, 0.1667, 0.3308], ["H", 0.8333, 0.5, 0.3308], ["H", 0.0, 0.8333, 0.3308], ["H", 0.0, 0.3333, 0.3308], ["Si", 0.9998, 0.5006, 0.0022], ["Si", 0.1658, 0.8319, 0.0015], ["Si", 0.0074, 0.9986, 0.9983], ["Si", 0.1637, 0.3336, 0.9978], ["Si", 0.3342, 0.6717, 0.9992], ["Si", 0.3346, 0.1685, 0.9989], ["Si", 0.5077, 0.5043, 0.9976], ["Si", 0.6686, 0.8328, 0.0007], ["Si", 0.5079, 0.0029, 0.0009], ["Si", 0.6618, 0.3312, 0.9992], ["Si", 0.8355, 0.6697, 0.0006], ["Si", 0.8375, 0.1716, 0.0015], ["C", 0.1685, 0.6667, 0.0141], ["C", 0.3368, 0.001, 0.0122], ["C", 0.1684, 0.1694, 0.012], ["C", 0.3357, 0.5023, 0.0102], ["C", 0.502, 0.8337, 0.0134], ["C", 0.5, 0.3354, 0.0127], ["C", 0.6691, 0.6685, 0.0136], ["C", 0.837, 0.0014, 0.0117], ["C", 0.6691, 0.1697, 0.014], ["C", 0.8307, 0.4992, 0.0125], ["C", 0.0013, 0.833, 0.0145], ["C", 0.0026, 0.3356, 0.0144], ["Si", 0.1674, 0.6664, 0.0537], ["Si", 0.334, 0.0004, 0.0529], ["Si", 0.1669, 0.1674, 0.0524], ["Si", 0.3337, 0.5001, 0.052], ["Si", 0.5, 0.8329, 0.0534], ["Si", 0.4999, 0.334, 0.0527], ["Si", 0.667, 0.6668, 0.0533], ["Si", 0.8344, 0.9999, 0.0527], ["Si", 0.6668, 0.1675, 0.0536], ["Si", 0.832, 0.4995, 0.0531], ["Si", 0.9999, 0.8333, 0.0536], ["Si", 0.0009, 0.3336, 0.0537], ["C", 0.1667, 0.5, 0.0665], ["C", 0.3333, 0.8333, 0.0665], ["C", 0.1667, 1.0, 0.0665], ["C", 0.3333, 0.3333, 0.0665], ["C", 0.5, 0.6667, 0.0665], ["C", 0.5, 0.1667, 0.0665], ["C", 0.6667, 0.5, 0.0665], ["C", 0.8333, 0.8333, 0.0665], ["C", 0.6667, 1.0, 0.0665], ["C", 0.8333, 0.3333, 0.0665], ["C", 0.0, 0.6667, 0.0665], ["C", 0.0, 0.1667, 0.0665], ["Si", 0.1667, 0.5, 0.1066], ["Si", 0.3333, 0.8333, 0.1066], ["Si", 0.1667, 1.0, 0.1066], ["Si", 0.3333, 0.3333, 0.1066], ["Si", 0.5, 0.6667, 0.1066], ["Si", 0.5, 0.1667, 0.1066], ["Si", 0.6667, 0.5, 0.1066], ["Si", 0.8333, 0.8333, 0.1066], ["Si", 0.6667, 1.0, 0.1066], ["Si", 0.8333, 0.3333, 0.1066], ["Si", 0.0, 0.6667, 0.1066], ["Si", 0.0, 0.1667, 0.1066], ["C", 0.1667, 0.6667, 0.1199], ["C", 0.3333, 0.0, 0.1199], ["C", 0.1667, 0.1667, 0.1199], ["C", 0.3333, 0.5, 0.1199], ["C", 0.5, 0.8333, 0.1199], ["C", 0.5, 0.3333, 0.1199], ["C", 0.6667, 0.6667, 0.1199], ["C", 0.8333, 0.0, 0.1199], ["C", 0.6667, 0.1667, 0.1199], ["C", 0.8333, 0.5, 0.1199], ["C", 0.0, 0.8333, 0.1199], ["C", 0.0, 0.3333, 0.1199], ["Si", 0.1667, 0.6667, 0.1598], ["Si", 0.3333, 0.0, 0.1598], ["Si", 0.1667, 0.1667, 0.1598], ["Si", 0.3333, 0.5, 0.1598], ["Si", 0.5, 0.8333, 0.1598], ["Si", 0.5, 0.3333, 0.1598], ["Si", 0.6667, 0.6667, 0.1598], ["Si", 0.8333, 0.0, 0.1598], ["Si", 0.6667, 0.1667, 0.1598], ["Si", 0.8333, 0.5, 0.1598], ["Si", 0.0, 0.8333, 0.1598], ["Si", 0.0, 0.3333, 0.1598], ["C", 1.0, 0.5, 0.173], ["C", 0.1667, 0.8333, 0.173], ["C", 0.0, 0.0, 0.173], ["C", 0.1667, 0.3333, 0.173], ["C", 0.3333, 0.6667, 0.173], ["C", 0.3333, 0.1667, 0.173], ["C", 0.5, 0.5, 0.173], ["C", 0.6667, 0.8333, 0.173], ["C", 0.5, 1.0, 0.173], ["C", 0.6667, 0.3333, 0.173], ["C", 0.8333, 0.6667, 0.173], ["C", 0.8333, 0.1667, 0.173], ["Si", 1.0, 0.5, 0.2131], ["Si", 0.1667, 0.8333, 0.2131], ["Si", 0.0, 0.0, 0.2131], ["Si", 0.1667, 0.3333, 0.2131], ["Si", 0.3333, 0.6667, 0.2131], ["Si", 0.3333, 0.1667, 0.2131], ["Si", 0.5, 0.5, 0.2131], ["Si", 0.6667, 0.8333, 0.2131], ["Si", 0.5, 1.0, 0.2131], ["Si", 0.6667, 0.3333, 0.2131], ["Si", 0.8333, 0.6667, 0.2131], ["Si", 0.8333, 0.1667, 0.2131], ["C", 0.1667, 0.6667, 0.2264], ["C", 0.3333, 0.0, 0.2264], ["C", 0.1667, 0.1667, 0.2264], ["C", 0.3333, 0.5, 0.2264], ["C", 0.5, 0.8333, 0.2264], ["C", 0.5, 0.3333, 0.2264], ["C", 0.6667, 0.6667, 0.2264], ["C", 0.8333, 0.0, 0.2264], ["C", 0.6667, 0.1667, 0.2264], ["C", 0.8333, 0.5, 0.2264], ["C", 0.0, 0.8333, 0.2264], ["C", 0.0, 0.3333, 0.2264], ["H", 0.1667, 0.6667, 0.2491], ["H", 0.3333, 0.0, 0.2491], ["H", 0.1667, 0.1667, 0.2491], ["H", 0.3333, 0.5, 0.2491], ["H", 0.5, 0.8333, 0.2491], ["H", 0.5, 0.3333, 0.2491], ["H", 0.6667, 0.6667, 0.2491], ["H", 0.8333, 0.0, 0.2491], ["H", 0.6667, 0.1667, 0.2491], ["H", 0.8333, 0.5, 0.2491], ["H", 0.0, 0.8333, 0.2491], ["H", 0.0, 0.3333, 0.2491], ["O", 0.8184, 0.6592, 0.6152], ["Ba", 0.2525, 0.0558, 0.7029], ["O", 0.5461, 0.8822, 0.9124], ["O", 0.4092, 0.9294, 0.7319], ["O", 0.8442, 0.1987, 0.967], ["O", 0.261, 0.2758, 0.7969], ["Al", 0.1519, 0.1579, 0.6281], ["O", 0.3704, 0.2162, 0.9059], ["O", 0.6831, 0.1267, 0.872], ["O", 0.0247, 0.9803, 0.9652], ["Al", 0.4144, 0.5723, 0.84], ["O", 0.642, 0.3048, 0.9639], ["Al", 0.3327, 0.308, 0.8305], ["O", 0.0991, 0.4379, 0.8067], ["O", 0.4493, 0.6873, 0.868], ["Al", 0.8302, 0.309, 0.705], ["Al", 0.4189, 0.9639, 0.6496], ["O", 0.4857, 0.9991, 0.6152], ["Al", 0.9279, 0.9553, 0.8924], ["Al", 0.7471, 0.1938, 0.7709], ["Al", 0.8619, 0.2224, 0.8872], ["O", 0.3722, 0.5546, 0.6597], ["O", 0.7646, 0.8622, 0.8712], ["O", 0.3275, 0.6456, 0.6129], ["O", 0.153, 0.3321, 0.7537], ["O", 0.0121, 0.4843, 0.6141], ["O", 0.1788, 0.3344, 0.6134], ["O", 0.5303, 0.557, 0.7107], ["O", 0.954, 0.3693, 0.8628], ["Al", 0.8552, 0.8734, 0.7427], ["O", 0.7807, 0.3035, 0.6677], ["O", 0.005, 0.5042, 0.9673], ["O", 0.6974, 0.3351, 0.6182], ["O", 0.3419, 0.1707, 0.9647], ["Ba", 0.3493, 0.9754, 0.8044], ["O", 0.2489, 0.3989, 0.8504], ["Al", 0.5312, 0.0221, 0.8931], ["Al", 0.0641, 0.339, 0.8402], ["Al", 0.0928, 0.2749, 0.7898], ["O", 0.4891, 0.1315, 0.6668], ["O", 0.1463, 0.8077, 0.9674], ["O", 0.2815, 0.3246, 0.6929], ["Al", 0.703, 0.1954, 0.9461], ["O", 0.0997, 0.764, 0.7223], ["Al", 0.6692, 0.7246, 0.703], ["O", 0.6807, 0.7251, 0.6653], ["O", 0.8314, 0.7381, 0.7165], ["O", 0.3384, 0.7064, 0.9634], ["Al", 0.4563, 0.2092, 0.9369], ["Al", 0.1786, 0.494, 0.6331], ["O", 0.5981, 0.4447, 0.6629], ["Al", 0.6011, 0.7713, 0.8896], ["Ba", 0.7767, 0.9311, 0.8171], ["Al", 0.1073, 0.2759, 0.6807], ["O", 0.0951, 0.9736, 0.881], ["O", 0.0016, 0.0346, 0.7316], ["Al", 0.9979, 0.8257, 0.9447], ["Al", 0.0061, 0.3638, 0.9448], ["O", 0.6462, 0.8293, 0.6138], ["O", 0.9671, 0.2526, 0.7056], ["Al", 0.3282, 0.6832, 0.6771], ["Al", 0.6155, 0.2923, 0.6528], ["O", 0.3634, 0.9659, 0.8781], ["Al", 0.0019, 0.1942, 0.7384], ["Al", 0.8845, 0.3337, 0.6355], ["Al", 0.103, 0.7398, 0.6481], ["Ba", 0.146, 0.6896, 0.8757], ["Al", 0.2539, 0.7543, 0.733], ["O", 0.1678, 0.6213, 0.6576], ["O", 0.5579, 0.139, 0.9217], ["O", 0.7398, 0.3252, 0.7909], ["Ba", 0.9204, 0.6002, 0.7737], ["O", 0.8492, 0.292, 0.921], ["O", 0.8361, 0.683, 0.9655], ["O", 0.4755, 0.8313, 0.6596], ["O", 0.9258, 0.6673, 0.6665], ["Ba", 0.3953, 0.533, 0.7569], ["O", 0.8704, 0.4789, 0.7175], ["Al", 0.6941, 0.6904, 0.9441], ["O", 0.9993, 0.176, 0.8222], ["O", 0.1578, 0.731, 0.8197], ["Ba", 0.6726, 0.3415, 0.8433], ["O", 0.3899, 0.6537, 0.8099], ["O", 0.2179, 0.6808, 0.767], ["O", 0.5456, 0.006, 0.9662], ["O", 0.9036, 0.1759, 0.7702], ["O", 0.8371, 0.1799, 0.6144], ["O", 0.9549, 0.1328, 0.8946], ["O", 0.087, 0.1219, 0.6629], ["O", 0.5107, 0.5392, 0.6154], ["Ba", 0.3187, 0.4289, 0.9157], ["O", 0.5788, 0.644, 0.9149], ["Al", 0.5122, 0.8429, 0.949], ["Al", 0.4463, 0.4612, 0.6801], ["O", 0.3089, 0.1633, 0.6158], ["O", 0.8367, 0.8014, 0.7758], ["O", 0.1355, 0.5192, 0.9231], ["O", 0.0426, 0.3485, 0.6549], ["O", 0.1394, 0.3349, 0.9635], ["Al", 0.7491, 0.619, 0.6488], ["Al", 0.2171, 0.6264, 0.8019], ["Al", 0.2828, 0.0796, 0.8788], ["O", 0.54, 0.5226, 0.9636], ["O", 0.5047, 0.4731, 0.8329], ["O", 0.6491, 0.815, 0.9649], ["O", 0.8616, 0.8311, 0.9226], ["O", 0.6078, 0.0107, 0.776], ["O", 0.0583, 0.731, 0.9216], ["Al", 0.936, 0.6556, 0.7046], ["O", 0.3545, 0.169, 0.845], ["O", 0.7121, 0.1724, 0.7308], ["Ba", 0.8027, 0.9998, 0.6529], ["O", 0.2447, 0.8881, 0.6651], ["Al", 0.1326, 0.6567, 0.9452], ["Al", 0.5886, 0.9771, 0.7385], ["Al", 0.4979, 0.6863, 0.6326], ["O", 0.1369, 0.8023, 0.6139], ["O", 0.3071, 0.6536, 0.7126], ["O", 0.9974, 0.0137, 0.613], ["O", 0.6806, 0.8699, 0.7262]]}, "definitions": "The barrier for holes is the channel's valence edge less the insulator's, and that for electrons is the insulator's conduction edge less the channel's. By our own rule, the glass's valence edge passes over one filled level for every 20 anions, which in oxides usually puts it 0.2 to 0.7 eV under the highest, and with nitrogen can put it further. Its conduction edge passes over up to as many empty levels that are spread over fewer than ten atoms.", "run_times": ["r²SCAN and HSE06 on the channel's crystal (8 atoms): 8 s on 16 vCPUs (Intel Xeon).", "melt, quench and vibrations of the glass with PET-MAD, 6 runs (120 atoms): 1,482 to 2,731 s each on 4 vCPUs (AMD EPYC, Intel Xeon).", "r²SCAN relaxation of the glass in the DFT code, 6 runs (120 atoms): 84 to 347 s each on 16 vCPUs (AMD EPYC, Intel Xeon).", "levels of the glass in the DFT code, once with HSE06 and twice with dielectric-dependent PBE0, 6 runs (120 atoms): 211 to 323 s each on 16 vCPUs (AMD EPYC).", "melt and quench of the insulator on the channel with PET-MAD, 10 runs (288 atoms): 716 to 3,386 s each on 16 vCPUs (AMD EPYC, Intel Xeon).", "r²SCAN relaxation of the stack in the DFT code, 10 runs (384 atoms): 146 to 328 s each on 16 vCPUs (AMD EPYC, Intel Xeon)."]}